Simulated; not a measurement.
{"formula": "Ba6Pt2AuN", "space_group": "R3", "property": "electric field gradients and quadrupole couplings", "method": {"name": "r²SCAN", "program": "dft", "known_error": "In our tests on 74 crystals, 83 quadrupole couplings of various elements lay typically 10% from the measured ones, and within 25% four times in five, though small ones can be far off."}, "notes": ["The gradients are for atoms at rest. Vzz is the tensor's principal value of largest size. A coupling is the size of eQVzz/h, for the isotope's tabulated quadrupole moment Q (Stone, IAEA, INDC(NDS)-0833, 2021). A site's number counts its element's sites in the structure's order. The gradients are calculated with harder PAW data than usual, which can change the gradients at elements other than Au by about a tenth.", "Spin–orbit coupling is left out, which can move the gradients at and beside Pt and Au. In our tests it moved some heavy elements' by next to nothing, and Bi's in Bi₂Se₃ by over half."], "caution": "Some of these results are doubtful; see the notes after them.", "values": {"sites": {"Ba1": {"Vzz_1e21_V_per_m2": -17.4, "asymmetry": 0.46, "isotope": "137Ba", "quadrupole_coupling_size_MHz": 99.2, "highest_NQR_line_MHz": 51.3}, "Ba2": {"Vzz_1e21_V_per_m2": 10.4, "asymmetry": 0.99, "isotope": "137Ba", "quadrupole_coupling_size_MHz": 59.4, "highest_NQR_line_MHz": 34.2}, "N": {"Vzz_1e21_V_per_m2": -0.36, "asymmetry": 0.0, "isotope": "14N", "quadrupole_coupling_size_MHz": 0.18, "highest_NQR_line_MHz": 0.135}}}, "structure": {"cell": {"a": 7.644, "c": 21.786}, "sites": [["Ba", "9b", 0.0068, 0.3065, 0], ["Ba", "9b", 0.0075, 0.7162, 0.847], ["Pt", "3a", 0, 0, 0.2556], ["Pt", "3a", 0, 0, 0.7422], ["Au", "3a", 0, 0, 0.4292], ["N", "3a", 0, 0, 0.929]], "relaxed_in": "r²SCAN", "starting_structure": "a calculated one from the Alexandria database"}, "ground_state": {"method": "r²SCAN", "program": "dft", "energy_above_hull_meV_per_atom": 78, "magnetic_order": "none"}, "notes_on_the_results": {"notes": ["In 10²¹ V/m², Vzz comes out as −6.98 (asymmetry 0.00) at Pt1 and −0.99 (asymmetry 0.00) at Pt2. That isn't given as a value, since it's what is left of large parts that cancel, on which our codes have disagreed.", "By Löwdin's projections, Au's d orbitals hold 9.74 electrons, and dxy + dx²−y² − (dxz + dyz)/2 − dz² is 0.00, with z along the axis of Vzz. These counts move charge from anions to cations, so they compare only between sites with like neighbours, and to about 0.03 electron. A positive imbalance makes Vzz more positive, but uneven p orbitals, which aren't counted, often outweigh it.", "At Ba1, Ba2 and N, a coarser mesh of k-points may change the gradient by up to a quarter, or by 0.04 × 10²¹ V/m² where it is small.", "Where the asymmetry is near 1, Vzz's sign and axis say little."]}, "run_times": {"this_property": ["r²SCAN single point with electric field gradients, 2 runs (10 atoms, 800 eV cutoff): 60 s (648 k-points) and 99 s (11×11×11 k-mesh) on 16 vCPUs (AMD EPYC).", "r²SCAN single point (10 atoms, 320 k-points): 12 s on 16 vCPUs (AMD EPYC).", "Together these used 46 vCPU-minutes."]}}